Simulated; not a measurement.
{"formula": "AuSc4TeSe2", "space_group": "P2/m", "property": "orbital make-up of the electronic states", "method": {"name": "r²SCAN, with Löwdin's projections of the states", "program": "our DFT code", "known_error": "In our tests on 61 crystals, our DFT code and VASP agreed within 0.05 eV on a centre and 1 point on a share nine times in ten, but another choice of orbitals often changes a share by 10 to 60% of itself, and typically moves a centre by 0.1 eV, or by 0.3 for an early metal's d and 0.7 for a metal's p."}, "notes": ["Our DFT code projects the states on free atoms' orbitals, made orthogonal by Löwdin's method, and our own script averages over energy, so counts and shares are approximate.", "A shell's centre is the mean energy of the middle 80% of its filled states, over all its element's atoms, and its marks are the means around their 10% and 90% points. Its count includes its share of the bonds, so a formally empty shell has one too.", "Energies are from the Fermi level, and states are counted down to −12 eV, or −17 for Sc 3d, Te 5s, Te 5p and Se 4p. A shell may have gaps between its marks, so its centre is a mean and needn't be a level. Weight in a distant band can pull a mark far out, and the centre too.", "Densities of states are of both spins, and are converged to about 5%, except beside narrow peaks and in dips. Those at the Fermi level are averaged over about 0.1 eV, so beside a steep edge they take in its tail.", "The rest of the states lies in shells that aren't named, such as most elements' outer s, or in no orbital, as between the atoms. Most metals' empty p shells aren't projected on, so their neighbours' counts and shares take in part of that weight.", "The d shell of Sc is wide enough to take in part of the neighbours' states, so its weight in the filled states and at the Fermi level can be too high.", "These states are calculated without spin–orbit coupling, which would split Au 5d, Se 4p and Te 5p."], "values": {"filled_shells": {"Au 5d": {"electrons_per_atom": 9.6, "centre_eV": -5.21, "lower_mark_eV": -5.6, "upper_mark_eV": -4.4}, "Sc 3d": {"electrons_per_atom": 1.9, "centre_eV": -2.62, "lower_mark_eV": -7.0, "upper_mark_eV": -0.2}, "Te 5s": {"electrons_per_atom": 1.7, "centre_eV": -12.69, "lower_mark_eV": -13.0, "upper_mark_eV": -11.6}, "Te 5p": {"electrons_per_atom": 4.6, "centre_eV": -4.26, "lower_mark_eV": -6.0, "upper_mark_eV": -2.9}, "Se 4p": {"electrons_per_atom": 4.8, "centre_eV": -4.89, "lower_mark_eV": -6.3, "upper_mark_eV": -3.7}}, "states_at_the_fermi_level_per_eV_per_atom": 0.58, "mean_states_per_eV_per_atom_in_ranges_from_the_fermi_level": {"−1.5 to 0 eV": 0.42, "−0.3 to 0 eV": 0.62, "0 to 0.3 eV": 0.51, "0 to 1.5 eV": 0.88}, "shares_at_the_fermi_level_percent": {"Sc 3d": 80, "Se 4p": 3, "Te 5p": 2, "Au 5d": 1, "the rest": 14}, "states_at_the_fermi_level_per_eV_per_atom_of_its_element": {"Au 5d": 0.06, "Sc 3d": 0.92, "Te 5s": 0.004, "Te 5p": 0.077, "Se 4p": 0.063}}, "structure": {"cell": {"a": 6.827, "b": 3.855, "c": 7.035, "beta": 108.05}, "sites": [["Au", "1a", 0, 0, 0], ["Sc", "2m", 0.2282, 0, 0.7342], ["Sc", "2n", 0.2382, 0.5, 0.2534], ["Te", "1e", 0.5, 0.5, 0], ["Se", "1f", 0, 0.5, 0.5], ["Se", "1g", 0.5, 0, 0.5]], "relaxed_in": "r²SCAN", "starting_structure": "a calculated one from the Alexandria database"}, "ground_state": {"method": "r²SCAN", "program": "our DFT code", "energy_above_hull_meV_per_atom": 80, "magnetic_order": "none"}, "notes_on_the_results": {"notes": ["Within 1.5 eV of the Fermi level the density of states, per eV and atom and averaged over about 0.1 eV, is highest (1.94) at the upper end of that range. Unaveraged, it is under 0.002, as in a gap or a very light band, from about −2.18 to −1.48 eV."]}, "run_times": {"this_property": ["Our DFT code, r²SCAN single point with density of states (8 atoms, 324 k-points, 1,700-point k-mesh for the density of states): 40 s on 16 vCPUs (AMD EPYC)."]}}